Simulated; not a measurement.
{"formula": "Sc2MgIr4In", "space_group": "P4/mmm", "property": "phonon-limited electrical resistivity", "method": {"name": "Harmonic phonons and their coupling to the electrons by linear response in r²SCAN, without spin–orbit coupling, and then the Boltzmann equation, whose result our own script scales to the converged plasma energy", "program": "dft", "known_error": "In our tests it gave 0.35 to 1.6 times the measured resistivities of 37 compounds, and typically 0.85 times."}, "notes": ["The mesh of phonons stands for a supercell 11 Å wide. The electrons' smearing of 0.4 eV, with which the phonons were calculated, can hide a weak charge-density wave. For the sums over the Fermi surface, the phonons and their coupling were interpolated onto a much denser mesh.", "The resistivity that is given without an axis is the inverse of the conductivity's mean over directions, the mean free path is a mean too, and the plasma energy a root mean square.", "Spin–orbit coupling is left out, which may matter with Ir.", "In our tests on 20 superconductors, λ in r²SCAN was typically 1.5 times the value inferred from experiment."], "structure": {"cell": {"a": 4.501, "c": 6.36}, "sites": [["Sc", "1a", 0, 0, 0], ["Sc", "1d", 0.5, 0.5, 0.5], ["Mg", "1b", 0, 0, 0.5], ["Ir", "4i", 0, 0.5, 0.2551], ["In", "1c", 0.5, 0.5, 0]], "relaxed_in": "r²SCAN", "starting_structure": "a calculated one from the Open Quantum Materials Database"}, "values": {"resistivity_300K_microohm_cm": 5.7, "resistivity_by_axis_300K_microohm_cm": {"a": 5.6, "c": 5.8}, "resistivity_rise_300K_percent_per_K": 0.36, "resistivity_77K_microohm_cm": 0.94, "resistivity_of_8nm_wire_along_best_of_three_axes_300K_microohm_cm": 14, "current_weighted_mean_free_path_300K_nm": 26, "drude_lifetime_300K_fs": 30, "electronic_thermal_conductivity_by_wiedemann_franz_300K_W_per_m_K": 130, "plasma_energy_eV": 5.3, "plasma_energy_by_axis_eV": {"a": 5.3, "c": 5.3}, "root_mean_square_fermi_speed_1e6_m_per_s": 0.74, "states_of_both_spins_at_fermi_level_per_eV_per_atom": 0.32, "electron_phonon_coupling_lambda": 0.14, "transport_electron_phonon_coupling": 0.14, "phonon_energy_below_which_half_of_the_transport_coupling_lies_meV": 14, "phonon_energy_below_which_half_of_the_resistivity_at_77K_lies_meV": 12}, "ground_state": {"method": "r²SCAN", "program": "dft", "energy_above_hull_meV_per_atom": 1, "magnetic_order": "none"}, "notes_on_the_results": {"notes": ["In μΩ cm, the resistivity is 1207 times the transport coupling, λ_tr, over the square of the plasma energy in eV, times 0.96 for how fully 300 K excites the phonons, and times 1.00 for the rest: the current favours the states that scatter least, and the bands change within kT of the Fermi level. The rise with temperature and the value at 77 K are by Ziman's formula, which at 77 K lay 10 to 80% above the full Boltzmann equation in our tests.", "The wire is a square one along c, the best of three directions at right angles, whose walls scatter every electron diffusely. Wires in other directions may differ: in our two tests on cubic metals, they gave up to 7% more in NiAl, and about twice as much in ReO₃.", "The mean free path isn't scaled to the converged plasma energy, and its convergence with the mesh for the Fermi surface wasn't checked. With an eighth of the points on the mesh for the Fermi surface, the resistivity comes out 1% higher, and the wire's differs by 1%. The full mesh's density of states is within 3% of the converged one. The phonons' own mesh wasn't refined. At q = (0, 0, 0.5), q = (0.5, 0, 0.5) and q = (0.5, 0.5, 0.5) in the reciprocal axes of the cell that is given, where a distortion would double the primitive cell, the phonons are merely interpolated, so an instability there could be missed."]}, "run_times": {"this_property": ["r²SCAN single point, 2 runs (8 atoms): 8 s (64 k-points) and 17 s (640 k-points) on 4 vCPUs (Intel Xeon).", "r²SCAN relaxation (8 atoms, 294 k-points, 2 steps): 16 s on 4 vCPUs (Intel Xeon).", "r²SCAN DFPT electron–phonon coupling with its ground state, Boltzmann resistivity and Eliashberg equations (8 atoms, 216 k-points, 8-point q-mesh, 4,096-point fine k- and q-mesh): 25 min on 60 vCPUs (Intel Xeon).", "Together these used 25 vCPU-hours."]}}